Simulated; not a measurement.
{"formula": "Rb2AsBr5", "space_group": "I4mm", "property": "band gap", "method": {"name": "HSE06, without phonons or spin–orbit coupling, but for the values that name the coupling", "program": "dft", "known_error": "In our tests on 150 semiconductors to which it gave 1 to 4 eV, HSE06 missed the measured gap by 0.3 eV on average, and was up to about 1 eV too narrow in ionic ones."}, "notes": ["In our tests on 16 gaps under 4 eV, HSE06 with the coupling was 0.2 eV narrower than measured on average, and it can be 1 eV narrower in an ionic crystal.", "Coordinates of k are in the reciprocal axes of the conventional cell."], "structure": {"cell": {"a": 7.789, "c": 9.278}, "sites": [["Rb", "4b", 0, 0.5, 0], ["As", "2a", 0, 0, 0.2403], ["Br", "2a", 0, 0, 0.9874], ["Br", "8c", 0.241, 0.241, 0.2501]], "relaxed_in": "r²SCAN+rVV10", "starting_structure": "a calculated one from the Open Quantum Materials Database"}, "values": {"band_gap_eV": 3.33, "gap_type": "indirect", "valence_top_at": "zone-boundary point k = (0.5, 0.5, 0.5)", "conduction_bottom_at": "zone-boundary point k = (0.5, 0, 0.5)", "least_direct_gap_eV": 3.6, "least_direct_gap_at": "zone-boundary point k = (0.5, 0, 0.5)", "band_gap_with_spin_orbit_eV": 3.28}, "ground_state": {"method": "r²SCAN+rVV10", "program": "dft", "energy_above_hull_meV_per_atom": 31, "band_gap_eV": 2.75, "magnetic_order": "none"}, "notes_on_the_results": {"notes": ["The gap with spin–orbit coupling is HSE06's, less the 0.05 eV that the coupling takes from the gap in r²SCAN on this structure."]}, "run_times": {"this_property": ["HSE06 single point (8 atoms, 32 k-points): 10 s on 16 vCPUs (AMD EPYC).", "r²SCAN single point, 2 runs (8 atoms): 5 s (32 k-points) and 6 s (5×5×5 k-mesh) on 4 vCPUs (AMD EPYC).", "r²SCAN single point with band energies, 2 runs (8 atoms, 32 k-points): 7 s (bands at 28 k-points) and 8 s (bands at 39 k-points) on 4 vCPUs (AMD EPYC).", "r²SCAN+SOC single point with band energies (8 atoms, 32 k-points, with a search for the band edges over many further k-points): 22 s on 16 vCPUs (AMD EPYC).", "Together these used 10 vCPU-minutes.", "Of these, the runs added for a study of the band edges with spin–orbit coupling (methods run: r²SCAN, r²SCAN+SOC) used 7.6 vCPU-minutes.", "A calculation may also rest on runs that weren't added for it."]}}